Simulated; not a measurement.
{"formula": "Sr2InTcO6", "space_group": "P2_1/c", "property": "magnetic ground state among collinear orders", "method": {"name": "r²SCAN", "program": "dft", "known_error": "On oxides and halides that come out as metals without a U in our tests, it told rightly whether a magnet has a net moment or is an antiferromagnet in 25 of 44, and gave moments to 32 of 38 that have no magnetic order. Its competing phases and elements may have used any of our builds. Put on one zero, their energies agreed within 0.13 meV per atom in nine of ten, but about one magnetic run in fifty ended in another state."}, "notes": ["The moments are spins alone, and a site's is that within a sphere whose radius is about 0.4 of its atom's shortest bond. That holds only a third to three quarters of a 4d or 5d ion's spin.", "A label such as O1 counts that element's sites, in the structure's order.", "The polarisation is averaged over about 0.1 eV.", "Without a U, r²SCAN can turn an insulating oxide or halide with moments into a metal.", "r²SCAN can give a metal moments that are too large, or that the real one lacks, and can choose the wrong order."], "caution": "Some of these results are doubtful; see the notes after them.", "values": {"magnetic_order": "ferromagnetic", "kind_of_order_is_decided_in_this_method": true, "net_moment_μB_per_formula_unit": 2.0, "magnetisation_T": 0.18, "site_moments_μB": {"Tc": 1.11, "O1": 0.03, "O2": 0.07, "O3": 0.04}, "spin_polarisation_at_fermi_level_percent": 100, "whole_band_gap_of_the_insulating_spin_eV": 2.66, "list_of_orders": [{"order": "parallel spins", "energy_meV_per_magnetic_atom": 0}, {"order": "spins opposed in all of the Tc–Tc pairs at 5.69 Å and 1/4 at 5.71 Å", "energy_meV_per_magnetic_atom": 9.4}, {"order": "spins opposed in half of the Tc–Tc pairs at 5.69 Å and half at 5.71 Å", "energy_meV_per_magnetic_atom": 10.5}, {"order": "spins opposed in half of the Tc–Tc pairs at 5.69 Å and 1/4 at 5.71 Å", "energy_meV_per_magnetic_atom": 10.5}]}, "structure": {"cell": {"a": 5.709, "b": 5.72, "c": 9.877, "beta": 125.58}, "sites": [["Sr", "4e", 0.256, 0.0304, 0.7492], ["In", "2a", 0, 0, 0], ["Tc", "2d", 0.5, 0, 0.5], ["O", "4e", 0.1969, 0.0115, 0.2631], ["O", "4e", 0.2608, 0.7082, 0.0377], ["O", "4e", 0.3335, 0.2288, 0.0333]], "relaxed_in": "r²SCAN", "starting_structure": "a calculated one from the Alexandria database"}, "ground_state": {"method": "r²SCAN", "program": "dft", "energy_above_hull_meV_per_atom": 12}, "notes_on_the_results": {"notes": ["By their coarse meshes of k-points, the list's energies can be several meV off.", "This is the lowest state found from nine collinear starts. The list's distances and energies, per Tc, are from rougher runs with fewer k-points, on the structure relaxed from parallel spins. With the full k-points, and relaxed only where that promised a gain, the best other state lies 9.4 meV per Tc higher. The gap depends on the magnetic order: on the k-points of the final runs in r²SCAN, an order with opposed spins at +9.4 meV per Tc has a gap of about 0.3 eV, where the given order has none. The list leaves out further states, from +11.8 up.", "It is a half-metal, with its gap in the minority spin."]}}